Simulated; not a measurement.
{"formula": "NiSeO2", "space_group": "Pm", "property": "orbital make-up of the electronic states", "method": {"name": "r²SCAN+U (U = 2.4 eV on Ni), with Löwdin's projections of the states", "program": "our DFT code", "known_error": "In our tests on eleven compounds of Cr to Ni, VASP's U, which acts on other orbitals than our DFT code's, gave the d states 1 to 9 points more of the valence edge, in one made the lowest empty state another band's, and moved the d states' centre up by up to 0.4 eV and the anion's p down by up to 0.6 in the five where those were compared, while another choice of orbitals often changes a share by 10 to 60% of itself."}, "notes": ["Our DFT code projects the states on free atoms' orbitals, made orthogonal by Löwdin's method, and our own script averages over energy, so counts and shares are approximate.", "A shell's centre is the mean energy of the middle 80% of its filled states, over all its element's atoms, and its marks are the means around their 10% and 90% points. Its count includes its share of the bonds, so a formally empty shell has one too.", "What a shell has below the lowest energy that is counted, as in the 2s bands of N, O and F, is left out, so its count can be short.", "Energies are from the Fermi level, and states are counted down to −12 eV. A shell may have gaps between its marks, so its centre is a mean and needn't be a level. Weight in a distant band can pull a mark far out, and the centre too.", "The U lowers the filled states of the shell that it acts on and raises the empty ones, so these figures depend on its size.", "Densities of states are of both spins, and are converged to about 5%, except beside narrow peaks and in dips. Those at the Fermi level are averaged over about 0.1 eV, so beside a steep edge they take in its tail.", "The rest of the states lies in shells that aren't named, such as most elements' outer s, or in no orbital, as between the atoms. Most metals' empty p shells aren't projected on, so their neighbours' counts and shares take in part of that weight.", "These states are calculated without spin–orbit coupling, which would split Se 4p.", "The remaining notes are on the crystal's structure and ground state.", "r²SCAN+U can choose the wrong magnetic order, or give one to a crystal that really has none."], "caution": "The crystal's structure or ground state is in some doubt; see the notes after the results.", "values": {"filled_shells": {"Ni 3d": {"electrons_per_atom": 8.2, "centre_eV": -4.15, "lower_mark_eV": -6.5, "upper_mark_eV": -2.3}, "Se 4p": {"electrons_per_atom": 3.1, "centre_eV": -4.93, "lower_mark_eV": -7.9, "upper_mark_eV": -1.1}, "O 2p": {"electrons_per_atom": 4.8, "centre_eV": -4.53, "lower_mark_eV": -7.6, "upper_mark_eV": -1.7}}, "states_at_the_fermi_level_per_eV_per_atom": 0.1, "mean_states_per_eV_per_atom_in_ranges_from_the_fermi_level": {"−1.5 to 0 eV": 0.27, "−0.3 to 0 eV": 0.14, "0 to 0.3 eV": 0.17, "0 to 1.5 eV": 0.23}, "shares_at_the_fermi_level_percent": {"Se 4p": 48, "O 2p": 34, "Ni 3d": 12, "the rest": 6}, "states_at_the_fermi_level_per_eV_per_atom_of_its_element": {"Ni 3d": 0.05, "Se 4p": 0.19, "O 2p": 0.068}}, "structure": {"cell": {"a": 5.593, "b": 3.027, "c": 6.754, "beta": 110.89}, "sites": [["Ni", "1a", 0, 0, 0], ["Ni", "1b", 0.3822, 0.5, 0.3575], ["Se", "1a", 0.753, 0, 0.4288], ["Se", "1b", 0.4285, 0.5, 0.8339], ["O", "1a", 0.1626, 0, 0.3117], ["O", "1a", 0.9429, 0, 0.6882], ["O", "1b", 0.281, 0.5, 0.0241], ["O", "1b", 0.7481, 0.5, 0.9881]], "relaxed_in": "r²SCAN+U (U = 2.4 eV on Ni)", "starting_structure": "a calculated one from the Alexandria database"}, "ground_state": {"method": "r²SCAN+U", "program": "our DFT code", "energy_above_hull_meV_per_atom": 328, "magnetic_order": "antiferromagnetic"}, "notes_on_the_results": {"notes": ["Within 1.5 eV of the Fermi level the density of states, per eV and atom and averaged over about 0.1 eV, is highest (0.50) at −1.05 eV. Within 1.5 eV of the Fermi level it is lowest (0.079) at +1.45 eV.", "The remaining notes are on the crystal's structure and ground state.", "The electrons with a U may settle in several states, and this is the lowest that a search found in this cell.", "The crystal comes out as a metal with its U, which suits insulators: a U favours moments, and an order of charges or orbitals that would open a gap can be missed."]}, "run_times": {"this_property": ["Our DFT code, r²SCAN+U single point with density of states (16 atoms, 240 k-points, 1,540-point k-mesh for the density of states, spin-polarised): 4.5 min on 16 vCPUs (AMD EPYC)."]}}